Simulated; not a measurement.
{"formula": "ScRhSn2", "space_group": "Cmcm", "property": "plasma frequency and Fermi velocity", "method": {"name": "r²SCAN", "program": "The DFT code and BoltzTraP2 26.3.1", "known_error": "In our tests on 28 metals, its plasma frequencies missed the measured ones by 13% in the median and were mostly too high, most of all in the magnets Fe and FeSn, at 1.7 and 2.6 times the measured."}, "notes": ["BoltzTraP2 interpolated the bands from 1475 irreducible k-points. The sums over the Fermi surface are at 300 K, without spin–orbit coupling. The plasma frequency is Drude's, unscreened. All electrons are taken to have one mean free path λ, which isn't calculated. Correlations that make electrons heavier are left out.", "The remaining notes are on the crystal's structure and ground state.", "r²SCAN puts grey tin, the reference for Sn, about 0.1 eV per atom too far below white tin, the metal (against the real difference in Mehl et al., arXiv:2010.07168). So a metal's formation energy can be about 0.1 eV too high for each Sn atom, as our fit to measured intermetallics also finds, with a wide scatter. That changes its energy above the hull only where elemental Sn is a competing phase."], "structure": {"cell": {"a": 4.311, "b": 10.609, "c": 7.114}, "sites": [["Sc", "4c", 0, 0.0701, 0.25], ["Rh", "4c", 0, 0.8056, 0.25], ["Sn", "8f", 0, 0.3623, 0.0363]], "relaxed_in": "r²SCAN", "starting_structure": "a calculated one from the Alexandria database"}, "values": {"plasma_frequency_eV": 3.59, "rms_fermi_velocity_1e5_m_per_s": 4.71, "resistivity_times_mean_free_path_1e-16_ohm_m2": 20.1, "lowest_plasma_frequency_eV": 3.15, "highest_plasma_frequency_eV": 3.85, "resistivity_times_mean_free_path_along_best_axis_1e-16_ohm_m2": 18.6, "resistivity_times_mean_free_path_along_worst_axis_1e-16_ohm_m2": 21.4}, "ground_state": {"method": "r²SCAN", "program": "dft", "energy_above_hull_meV_per_atom": 45, "magnetic_order": "none"}, "notes_on_the_results": {"notes": ["The plasma frequency is 3.85 eV along b, 3.73 along a and 3.15 along c, with a root mean square of 3.59. On their own k-mesh, these sums have 0.45 states per eV and atom at the Fermi level.", "The resistivity times λ is 18.6 × 10⁻¹⁶ Ω m² along a, 20.7 along b and 21.4 along c, with a harmonic mean of 20.1."]}, "run_times": {"this_property": ["r²SCAN single point with band energies (8 atoms, 300 k-points, bands at 102 k-points): 16 s on 4 vCPUs (AMD EPYC).", "r²SCAN single point with band energies, 6 runs (8 atoms, 300 k-points): from 10 s (bands at 228 k-points) to 27 s (bands at 1,475 k-points) on 16 vCPUs (AMD EPYC), summing to 95 s.", "BoltzTraP2, band interpolation and Boltzmann transport, 4 runs (8 atoms, 5 bands): from 5 s (102 irreducible k-points) to 16 s (1,475 irreducible k-points) on 4 vCPUs (AMD EPYC), summing to 33 s.", "Together these used 29 vCPU-minutes."]}}